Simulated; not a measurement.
{"fragment": "CH2CHCCH", "formula": "C4H4", "face": "Ir(100)", "about": "Part of a network of reactions for the thermal atomic layer deposition of Ir on itself. The slab was cut from the crystal at rev-vdW-DF2's lattice (a = 3.859 Å), and is 7.7 Å thick, with its lowest 60% of atoms held. In rev-vdW-DF2 its surface energy is 22% above that of the lowest face that was tried, (111). In rev-vdW-DF2's tests of this slab with Cl, CO and an adatom, a finer k-mesh than the energies' moved an energy of adsorption by up to 0.009 eV (0.5%), a wider cell (where the site was the same) by 0.02 eV (0.9%), and more held layers by 0.06 eV (3.3%), where the percentages are of those energies' mean size. This face is as it was cut. A real clean Ir(100) takes on a denser, nearly hexagonal top layer, which many adsorbates undo, and which wasn't calculated.", "method": "Plane-wave PAW DFT. rev-vdW-DF2 made the structures and vibrations, from starts that learned potentials proposed, and r²SCAN+rVV10, optB88-vdW and RPBE are single points on those structures. optB88-vdW is close kin to rev-vdW-DF2, so their agreement shows little, and RPBE has no dispersion, so it binds large fragments too weakly. A star marks what is adsorbed. Each fragment is alone in its cell on a clean face, where a film that grows is crowded and rough. Energies are electronic, with no zero-point energy unless they say so. The slab is Ir80, with its lowest 48 atoms held, in a cell of 1.19 nm² by 22.5 Å, with a dipole correction. Its k-mesh is 2×2 shifted for structures and 3×3 shifted for energies, which are extrapolated from a Gaussian smearing of 0.2 eV. Each energy had a search for lower electronic states. rev-vdW-DF2's also tested for a magnet, and the other methods have spin only where it found one. Free molecules and solids were relaxed in rev-vdW-DF2 too, in cells and meshes of their own, and each method has one cutoff for them and the slab. Atoms count as bonded within 1.22 times the sum of their covalent radii plus 0.1 Å, and hollows of different stacking aren't told apart. Wavenumbers are with the slab held still, so by the reduced mass the stretch of a bond to one of its atoms is too low, by up to about half where that atom is much the lighter.", "search": "The learned potential PET-MAD relaxed 112 starts, which were made by docking it at random sites. It then tried 64 changes to the lowest. Another learned potential relaxed 144 more starts. DFT relaxed 3 of the proposed structures.", "known_errors": ["Against 9 binding energies of H, O and small molecules on Ru, Rh and Ir, derived from measurements, the mean absolute error was 0.33 eV (29% of the mean size) in rev-vdW-DF2, 0.49 (43%) in r²SCAN+rVV10, 0.33 (29%) in optB88-vdW and 0.29 (25%) in RPBE. In rev-vdW-DF2, all of them were too strong. RPBE's error is mostly that of NH₃ and two alkanes, which it binds too weakly or not at all. In rev-vdW-DF2, 7 differences between them of over 0.2 eV (0.61 on average) were 25% off, and 100% had the right sign. So rev-vdW-DF2 missed our pass mark (0.2 eV and 25%, with differences under 50% off and 85% right in sign). Trends between faces are barely tested. No measured case had a halogen, a precursor or a large ligand, or was on Mo or a compound.", "A random 75 early fragments were searched again, about three times as hard and from another seed. In rev-vdW-DF2 that found a state over 0.1 eV lower (3% of a mean formation energy) in 6 of them, by at most 0.8 eV. The larger ones among them had had about 50 to 65 starts on PET-MAD, where later ones have 112."], "first_starts_that_became_something_else_on_PET-MAD": {"CH2CHCHC*": 2, "cyclo[CCHCH2CH]*": 1, "CH2CHCC* + H*": 1, "CHCCCH* + 2 H*": 1, "others": 2}, "adsorption_energy_eV": {"reaction": "CH2CHCCH(g) → CH2CHCCH*", "rev-vdW-DF2": -4.53, "r²SCAN+rVV10": -5.01, "optB88-vdW": -4.29, "RPBE": -3.2, "range": "1.81 eV, 43% of their mean size (0.72 eV without RPBE)", "signs": "agree"}, "formation_energy_eV": {"reaction": "4 CH4(g) → CH2CHCCH* + 6 H2(g)", "rev-vdW-DF2": 2.37, "r²SCAN+rVV10": 2.62, "optB88-vdW": 2.51, "RPBE": 3.92, "range": "1.55 eV, 54% of their mean size (0.25 eV without RPBE)", "signs": "agree"}, "desorption": {"about": "Whole, by detailed balance with an ideal gas, assuming that every collision sticks with no barrier, on 15 sites a nm². It may react sooner. The adsorbate's atoms vibrate harmonically on a rigid slab, with imaginary modes and those under 50 cm⁻¹ raised to that, which understates the entropy of what is loosely bound.", "°C": [200, 300, 400], "rev-vdW-DF2_zero_point_change_on_adsorbing_eV": 0.05, "free_energy_of_adsorption_at_10_Pa_eV": {"rev-vdW-DF2": [-3.03, -2.72, -2.41], "r²SCAN+rVV10": [-3.52, -3.2, -2.89], "optB88-vdW": [-2.79, -2.48, -2.17], "RPBE": [-1.7, -1.39, -1.08]}, "log10_rate_constant_per_s": {"rev-vdW-DF2": [-28.2, -19.9, -14.1], "r²SCAN+rVV10": [-33.4, -24.2, -17.7], "optB88-vdW": [-25.7, -17.8, -12.3], "RPBE": [-14.1, -8.2, -4.1], "range": [19.3, 16.0, 13.6], "range_without_RPBE": [7.7, 6.4, 5.4]}}, "in_rev-vdW-DF2": {"bonded": "C to 2 Ir (×2); C to 1 Ir (×2)", "bonds_to_the_slab_Å": {"C1–Ir(s)": [2.1, 2.14], "C3–Ir(s)": [2.04, 2.15], "C4–Ir(s)": [2.17], "C6–Ir(s)": [2.2]}, "own_bonds_Å": {"C1–H2": 1.1, "C1–C3": 1.47, "C3–C4": 1.44, "C4–H5": 1.1, "C4–C6": 1.49, "C6–H7": 1.1, "C6–H8": 1.1}, "bader_charge_e": -0.43, "bader_charges_e": {"C1": -0.23, "H2": 0.07, "C3": -0.23, "C4": -0.07, "H5": 0.06, "C6": -0.11, "H7": 0.04, "H8": 0.04}, "work_function_eV": {"clean": 5.81, "with_it": 5.2}, "d_band_centre_of_the_bonded_atoms_when_clean_eV": -2.02, "largest_move_of_a_slab_atom_Å": 0.12, "wavenumbers_cm-1": "136 211 331 372 403 459 502 519 608 653 730 840 927 1001 1042 1074 1102 1200 1337 1363 2882 2975 3004 3018", "poses_and_their_eV_above_it_on_the_structures_mesh": [["C to 2 Ir (×2); C to 1 Ir (×2)", 0.0], ["C to 2 Ir (×2); C to 1 Ir (×2)", 0.23]], "structure_Å": "C1 0.00 0.00 1.53; H2 0.51 -0.02 2.50; C3 -1.47 0.00 1.48; C4 -2.37 -0.94 2.09; H5 -1.94 -1.67 2.78; C6 -3.86 -0.83 2.06; H7 -4.22 0.19 2.27; H8 -4.34 -1.56 2.73; Ir(s) 0.76 -1.38 0.08; Ir(s) 0.76 1.31 0.08; Ir(s) -1.97 -1.51 0.03; Ir(s) -1.97 1.38 0.06; Ir(s) -4.65 -1.37 0.08"}, "run_times": ["a search for a fragment's poses with the learned potential PET-MAD (88 atoms): 518 s on 16 vCPUs (Intel Xeon).", "relaxations with a learned potential, and not DFT (88 atoms): 20 s on one shared H100.", "rev-vdW-DF2 relaxation of a slab, 4 runs (80 to 88 atoms): 58 to 145 s each on 16 vCPUs (AMD EPYC, Intel Xeon).", "rev-vdW-DF2 single point on a slab, with a search for lower electronic states, 3 runs (80 to 88 atoms): 42 to 500 s each on 16 vCPUs (AMD EPYC, Intel Xeon).", "r²SCAN+rVV10 single point on a slab, with a search for lower electronic states, 2 runs (80 to 88 atoms): 184 to 448 s each on 16 vCPUs (AMD EPYC, Intel Xeon).", "optB88-vdW single point on a slab, with a search for lower electronic states, 2 runs (80 to 88 atoms): 92 to 99 s each on 16 vCPUs (Intel Xeon).", "RPBE single point on a slab, with a search for lower electronic states, 2 runs (80 to 88 atoms): 84 to 106 s each on 16 vCPUs (Intel Xeon).", "rev-vdW-DF2 force constants of an adsorbate by finite differences in the DFT code, 2 runs (88 atoms): 413 to 500 s each on 16 vCPUs (AMD EPYC)."]}